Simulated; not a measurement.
{"formula": "Ba2Au3GaSb4", "space_group": "P-4m2", "property": "Mössbauer parameters", "of": {"nucleus": "121Sb"}, "method": {"name": "r²SCAN+rVV10", "program": "dft", "known_error": "In our tests its isomer shifts missed 16 measured ones by 0.5 mm/s on average, and its quadrupole couplings missed 83 measured ones of various elements, three of them Sb's, by 10% in the median."}, "notes": ["The parameters are for atoms at rest. Velocities are for the γ ray of 37.13 keV. The coupling is eQVzz, for the ground level's tabulated quadrupole moment Q of −543 mb (Stone, IAEA, INDC(NDS)-0833, 2021). A site's number counts its element's sites in the structure's order.", "The isomer shift is against InSb, from the density at the nucleus by a straight line that is fitted to the measured shifts of 16 sites. In our tests that line put InSb itself at +0.47 mm/s, and not at zero. How well it ranks similar crystals hasn't been tested.", "Spin–orbit coupling is left out, which can move the gradients at and beside Au and Sb. In our tests it moved some heavy elements' by next to nothing, and Bi's in Bi₂Se₃ by over half."], "structure": {"cell": {"a": 4.964, "c": 10.823}, "sites": [["Ba", "2g", 0, 0.5, 0.2462], ["Au", "1a", 0, 0, 0], ["Au", "2g", 0, 0.5, 0.6245], ["Ga", "1b", 0.5, 0.5, 0], ["Sb", "1c", 0.5, 0.5, 0.5], ["Sb", "1d", 0, 0, 0.5], ["Sb", "2g", 0, 0.5, 0.8752]], "relaxed_in": "r²SCAN+rVV10", "starting_structure": "a calculated one from the Alexandria database"}, "values": {"sites": {"Sb1": {"isomer_shift_mm_per_s": -1.75, "quadrupole_coupling_mm_per_s": 10.67, "Vzz_1e21_V_per_m2": -24.3, "asymmetry": 0, "Vzz_axis": "along c"}, "Sb2": {"isomer_shift_mm_per_s": -1.73, "quadrupole_coupling_mm_per_s": 11.36, "Vzz_1e21_V_per_m2": -25.9, "asymmetry": 0, "Vzz_axis": "along c"}, "Sb3": {"isomer_shift_mm_per_s": 0.5, "quadrupole_coupling_mm_per_s": -3.14, "Vzz_1e21_V_per_m2": 7.17, "asymmetry": 0.46, "Vzz_axis": "at right angles to c"}}, "mean_isomer_shift_mm_per_s": -0.62}, "ground_state": {"method": "r²SCAN+rVV10", "program": "dft", "energy_above_hull_meV_per_atom": 53, "magnetic_order": "none"}, "notes_on_the_results": {"notes": ["By Löwdin's projections, Sb1's valence shell holds 1.74 s and 3.52 p electrons, of which the p orbital along the axis of Vzz holds 1.33 electrons, and the two across it 1.10 each on average; Sb2's valence shell holds 1.74 s and 3.52 p electrons, of which the p orbital along the axis of Vzz holds 1.34 electrons, and the two across it 1.09 each on average; Sb3's valence shell holds 1.55 s and 3.62 p electrons, of which the p orbital along the axis of Vzz holds 1.07 electrons, and the two across it 1.27 each on average. These counts move charge from anions to cations, so they compare only between sites with like neighbours, and to about 0.03 electron. In our tests such counts followed large changes of a gradient, but not always those of about 10%. In a few test crystals an s electron was worth about −19 mm/s of shift, and a p electron +1."]}, "run_times": {"this_property": ["r²SCAN+rVV10 single point with electric field gradients, 2 runs (10 atoms): 20 s (648 k-points) and 24 s (1,440 k-points) on 16 vCPUs (AMD EPYC).", "r²SCAN+rVV10 single point (10 atoms, 384 k-points): 41 s on 4 vCPUs (AMD EPYC).", "Together these used 14 vCPU-minutes."]}}